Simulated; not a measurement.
{"formula": "Mg6AuIn", "space_group": "P-6m2", "property": "orbital make-up of the electronic states", "method": {"name": "r²SCAN, with Löwdin's projections of the states", "program": "our DFT code", "known_error": "In our tests on 61 crystals, our DFT code and VASP agreed within 0.05 eV on a centre and 1 point on a share nine times in ten, but another choice of orbitals often changes a share by 10 to 60% of itself, and typically moves a centre by 0.1 eV, or by 0.3 for an early metal's d and 0.7 for a metal's p."}, "notes": ["Our DFT code projects the states on free atoms' orbitals, made orthogonal by Löwdin's method, and our own script averages over energy, so counts and shares are approximate.", "A shell's centre is the mean energy of the middle 80% of its filled states, over all its element's atoms, and its marks are the means around their 10% and 90% points. Its count includes its share of the bonds, so a formally empty shell has one too.", "Energies are from the Fermi level, and states are counted down to −12 eV, or −17 for In 5s and In 5p. A shell may have gaps between its marks, so its centre is a mean and needn't be a level. Weight in a distant band can pull a mark far out, and the centre too.", "Densities of states are of both spins, and are converged to about 5%, except beside narrow peaks and in dips. Those at the Fermi level are averaged over about 0.1 eV, so beside a steep edge they take in its tail.", "These states are calculated without spin–orbit coupling, which would split Au 5d and In 5p."], "caution": "Some of these results are doubtful; see the notes after them.", "structure": {"cell": {"a": 6.213, "c": 4.873}, "sites": [["Mg", "3j", 0.5003, 0.4997, 0], ["Mg", "3k", 0.8403, 0.1597, 0.5], ["Au", "1a", 0, 0, 0], ["In", "1d", "1/3", "2/3", 0.5]], "relaxed_in": "r²SCAN", "starting_structure": "a calculated one from the Open Quantum Materials Database"}, "values": {"filled_shells": {"Au 5d": {"electrons_per_atom": 9.8, "centre_eV": -4.95, "lower_mark_eV": -5.3, "upper_mark_eV": -4.2}, "In 5s": {"electrons_per_atom": 1.7, "centre_eV": -6.02, "lower_mark_eV": -8.1, "upper_mark_eV": -2.2}, "In 5p": {"electrons_per_atom": 3.8, "centre_eV": -2.82, "lower_mark_eV": -5.6, "upper_mark_eV": -0.8}}, "states_at_the_fermi_level_per_eV_per_atom": 0.3, "mean_states_per_eV_per_atom_in_ranges_from_the_fermi_level": {"−1.5 to 0 eV": 0.32, "−0.3 to 0 eV": 0.31, "0 to 0.3 eV": 0.28, "0 to 1.5 eV": 0.33}, "shares_at_the_fermi_level_percent": {"In 5p": 16, "In 5s": 3, "Au 5d": 2, "the rest": 79}, "states_at_the_fermi_level_per_eV_per_atom_of_its_element": {"Au 5d": 0.037, "In 5s": 0.076, "In 5p": 0.39}}, "ground_state": {"method": "r²SCAN", "program": "our DFT code", "energy_above_hull_meV_per_atom": 48, "magnetic_order": "none"}, "notes_on_the_results": {"notes": ["Within 1.5 eV of the Fermi level the density of states, per eV and atom and averaged over about 0.1 eV, is highest (0.41) at the upper end of that range. Within 1.5 eV of the Fermi level it is lowest (0.27) at +0.10 eV.", "The rest of the states lies in shells that aren't named, such as most elements' outer s, or in no orbital, as between the atoms. At the Fermi level it is so large that the named shells are a poor description. Most metals' empty p shells aren't projected on, so their neighbours' counts and shares take in part of that weight."]}, "run_times": {"this_property": ["Our DFT code, r²SCAN single point with density of states (8 atoms, 7×7×7 k-mesh, 2,016-point k-mesh for the density of states): 57 s on 4 vCPUs (Intel Xeon)."]}}